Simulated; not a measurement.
{"formula": "Cu8GeS6", "space_group": "Pmn2_1", "property": "refractive index and optical absorption", "method": {"name": "r²SCAN by independent particles, moved to HSE06's gap, without excitons, local fields, phonons or spin–orbit coupling", "program": "dft", "known_error": "In our tests on 54 crystals with direct gaps over 1.2 eV, it missed the refractive index measured below the gap by 3% on average, while Abbe numbers were about a quarter too high, and absorption near the edge was often only half the measured."}, "notes": ["The onsets share the error of HSE06's gap. In our tests on 80 compounds of Cu or Ag, HSE06 missed the measured gap by 0.35 eV on average, and was usually too narrow.", "The remaining notes are on the crystal's structure and ground state.", "r²SCAN puts Cu's and Ag's filled d levels too high, so such a compound's gap is typically 0.6 to 1.1 eV too narrow, and can close."], "caution": "Some of these results are doubtful; see the notes after them.", "values": {"refractive_index_at_long_wavelengths": 2.95, "electronic_permittivity": 8.71, "refractive_index_at_589_nm": 3.36, "refractive_index_at_589_nm_by_polarisation": {"along a": 3.4, "along b": 3.27, "along c": 3.41}, "birefringence_at_long_wavelengths": 0.104, "birefringence_at_589_nm": 0.137, "abbe_number": null, "onset_of_direct_absorption_at_1_per_μm_eV": 2.04, "onset_above_band_gap_eV": 0.23, "onset_of_direct_absorption_at_10_per_μm_eV": 2.64, "direct_absorption_at_589_nm_per_μm": 1.2, "efficiency_of_an_ideal_solar_cell_0.5_μm_thick_by_direct_absorption_percent": 19.4}, "structure": {"cell": {"a": 7.007, "b": 6.947, "c": 9.765}, "sites": [["Cu", "2a", 0, 0.1096, 0], ["Cu", "2a", 0, 0.1993, 0.4339], ["Cu", "4b", 0.208, 0.6239, 0.8316], ["Cu", "4b", 0.2348, 0.665, 0.1076], ["Cu", "4b", 0.205, 0.0188, 0.2298], ["Ge", "2a", 0, 0.7482, 0.4828], ["S", "2a", 0, 0.2784, 0.2153], ["S", "2a", 0, 0.512, 0.6352], ["S", "2a", 0, 0.7776, 0.9808], ["S", "2a", 0, 1.0043, 0.6155], ["S", "4b", 0.2396, 0.258, 0.8597]], "relaxed_in": "r²SCAN", "starting_structure": "a measured one from the Crystallography Open Database"}, "ground_state": {"method": "r²SCAN", "program": "dft", "energy_above_hull_meV_per_atom": 71, "magnetic_order": "none"}, "notes_on_the_results": {"notes": ["Every transition is moved up by 0.82 eV, which makes the least direct gap 1.81 eV, as in HSE06. That is also its band gap.", "The transition across r²SCAN's least direct gap, at Γ, is weak: its Kane energy 2|p|²/m is 0.32 eV, as a mean over polarisations (0.00 along a, 0.96 along b and 0.00 along c). The first transition at that point whose mean Kane energy is 1 eV or more lies 0.18 eV higher.", "Some polarisation reaches 1 per μm at 2.01 eV, and at 2.35 eV all of them do, a spread of 0.34 eV. By axis, it is first reached at 2.35 eV along a, 2.01 eV along b and 2.01 eV along c.", "Up to 9 eV, the mean ε₂, smoothed, has peaks of 10 at 4.8 eV and 7.8 at 8.2 eV.", "Light of 589 nm lies above the direct gap, so the index there is the real part of a complex one, which we haven't tested and which can change fast with the wavelength. The mean index rises by 0.4109 from 656 to 486 nm, for an Abbe number of 5.7, which doesn't count, since the crystal absorbs at or near those wavelengths.", "Sunlight (AM1.5G) offers 19.3 mA/cm² above the band gap of 1.81 eV, of which a film 500 nm thick on a mirror, with no reflection at its front, absorbs 14.0. With only the radiative loss of a perfect absorber with that gap, a film's efficiency would be 19.4%."]}, "run_times": {"this_property": ["HSE06 single point with band energies (30 atoms, 32 k-points, bands at 1 k-point): 1.7 min on 32 vCPUs (AMD EPYC).", "r²SCAN single point with independent-particle optics, 2 runs (30 atoms, 72 k-points): 50 s (1 k-point for the optics, 40 empty bands) and 13 min (98 empty bands) on 16 vCPUs (AMD EPYC).", "Together these used 4.6 vCPU-hours."]}}